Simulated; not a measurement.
{"formula": "Ba2SnF8", "space_group": "C2/m", "property": "lattice thermal conductivity", "of": {"temperature_K": 300}, "method": {"name": "harmonic phonons by finite displacements in r²SCAN", "program": "Our DFT code for the forces and phonopy 4.13 for the interpolation, with our own scripts for the force constants and sums", "known_error": "In our tests of r²SCAN, 11 of 136 crystals with a measured structure had an imaginary mode, and in 7 crystals whose lowest mode was at 20i to 73i cm⁻¹, VASP's lay within 9 cm⁻¹ of it."}, "notes": ["Wavevectors q are in the reciprocal axes of the conventional cell.", "The values leave out spin–orbit coupling.", "The remaining notes are on the crystal's structure and ground state.", "The gap of a halide in r²SCAN is typically 25 to 35% too narrow, by our tests."], "caution": "Some of these results are doubtful; see the notes after them.", "values": {"conductivity_W_per_m_K": null}, "structure": {"cell": {"a": 10.735, "b": 8.048, "c": 4.952, "beta": 109.13}, "sites": [["Ba", "4i", 0.3363, 0, 0.6409], ["Sn", "2a", 0, 0, 0], ["F", "4i", 0.1121, 0, 0.7611], ["F", "4i", 0.4111, 0, 0.1928], ["F", "8j", 0.1197, 0.1707, 0.2442]], "relaxed_in": "r²SCAN", "starting_structure": "a calculated one from the Alexandria database"}, "ground_state": {"method": "r²SCAN", "program": "our DFT code", "energy_above_hull_meV_per_atom": 35, "magnetic_order": "none"}, "notes_on_the_results": {"notes": ["No conductivity was calculated, since the Boltzmann equation needs every phonon to be real.", "There are imaginary modes at 2 of the 9 wavevectors that were calculated. The lowest calculated mode is 20i cm⁻¹ at q = (0, 0, 1/2). It has 99% of its kinetic energy on F. F moves furthest. So the crystal would probably distort at 0 K, unless zero-point motion prevents it. Heat can make such a structure stable, which harmonic phonons can't show."]}, "run_times": {"this_property": ["Our DFT code, r²SCAN single point, 92 runs: from 11 s (11 atoms, 64 k-points) to 32 s (22 atoms, 32 k-points) on 4 vCPUs (AMD EPYC), summing to 34 min.", "Our DFT code, r²SCAN single point, 37 runs (44 atoms, 16 k-points): 14 to 29 s each on 16 vCPUs (AMD EPYC), summing to 11 min.", "Our DFT code, r²SCAN DFPT permittivity and Born charges with their ground state (11 atoms, 60 k-points, further k-points of its own for the field's response): 11 s on 16 vCPUs (AMD EPYC).", "phonopy, phonon spectrum and thermal properties from given force constants (11 atoms): 8 s on 4 vCPUs (Intel Xeon).", "phonopy, phonon density of states from given force constants (11 atoms): 3 s on 4 vCPUs (Intel Xeon).", "Together these used 5.2 vCPU-hours."]}}